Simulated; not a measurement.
{"formula": "Ce2PuN2Te2", "space_group": "C2/m", "property": "band gap", "method": {"name": "HSE06, without phonons or spin–orbit coupling", "program": "dft", "known_error": "We have no test on such magnets, and in our tests on four magnetic dioxides of actinides HSE06 missed the measured gap by 0.3 eV on average."}, "notes": ["The least direct gap is taken within one spin.", "HSE06's band edges were sought on its k-mesh, at points where the ground state's bands lie at or near their edges, and where its own levels pointed to a narrower gap. So a place that symmetry doesn't fix is usually taken from those bands, and is only rough.", "HSE06 with spin–orbit coupling isn't set up here for magnets.", "Spin–orbit coupling, which is left out, splits a partly filled f shell, and may change this gap markedly.", "Coordinates of k are in the reciprocal axes of the conventional cell.", "The remaining notes are on the crystal's structure and ground state.", "r²SCAN leaves the 4f electron of trivalent Ce at the Fermi level, which can make an insulator a metal. A partly filled 4f shell has several states in r²SCAN, and a calculation can end in one that is up to 0.1 eV per atom above the lowest.", "A partly filled 5f shell has several states in r²SCAN, and a calculation can end in one that is up to 0.1 eV per atom above the lowest, with another gap and another ranking of the magnetic orders. In our tests, r²SCAN's volumes for metals with moments on plutonium ran from 6% too small to 10% too large.", "The ground state's moments on plutonium are the spins alone, without the orbital moments that spin–orbit coupling brings. The real moments on plutonium, and their order, may be quite different, and in many such metals they vanish.", "DFT can miss strong correlation in the 5f bands of plutonium, so the real states at the Fermi level may be quite different.", "r²SCAN can give a metal moments that are too large, or that the real one lacks, and can choose the wrong order."], "structure": {"cell": {"a": 12.574, "b": 4.079, "c": 7.816, "beta": 122.41}, "sites": [["Ce", "4i", 0.1965, 0, 0.7742], ["Pu", "2a", 0, 0, 0], ["N", "4i", 0.195, 0, 0.0723], ["Te", "4i", 0.4274, 0, 0.6553]], "relaxed_in": "r²SCAN", "starting_structure": "a calculated one from the Alexandria database"}, "values": {"band_gap_eV": 1.15, "gap_type": "indirect, but nearly direct", "valence_top_at": "near k = (0, 0.22, 0.5)", "conduction_bottom_at": "zone-boundary point k = (0, 0, 0.5)", "least_direct_gap_eV": 1.18, "least_direct_gap_at": "zone-boundary point k = (0, 0, 0.5)", "band_gap_with_spin_orbit_eV": null}, "ground_state": {"method": "r²SCAN", "program": "dft", "energy_above_hull_meV_per_atom": 3, "band_gap_eV": 0.0, "band_gap_with_spin_orbit_eV": 0.0, "magnetic_order": "ferromagnetic"}, "notes_on_the_results": {"notes": ["Both edges belong to the majority spin.", "The structure was relaxed as a metal's, since r²SCAN leaves it no gap."]}, "run_times": {"this_property": ["HSE06 single point with band energies, 2 runs (7 atoms, 108 k-points, bands at 13 k-points, spin-polarised): 25 min each on 16 vCPUs.", "PBEsol+U single point, 2 runs (7 atoms, 24 k-points, spin-polarised): 9 to 23 s each on 4 vCPUs (AMD EPYC).", "PBEsol+U search for the lowest filling of the orbitals (7 atoms, 24 k-points, spin-polarised, light settings): 58 s on 4 vCPUs (AMD EPYC).", "Together these used 13 vCPU-hours."]}}